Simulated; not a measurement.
{"formula": "Y2CuZn4Al3", "space_group": "P-4m2", "property": "optical response and colour of a metal", "method": {"name": "r²SCAN", "program": "dft", "known_error": "In our tests on 21 metals, its reflectance near 633 nm missed the measured one by 4 percentage points in the median, but by 19 to 28 in copper, TiN and AuAl₂, and in an earlier test by 38 in VN."}, "notes": ["The spectrum is that of independent particles, without local fields or spin–orbit coupling. The free electrons' damping isn't calculated, but taken as 0.1 eV. The transitions between bands are smeared by 0.1 eV, and their lifetimes, which would smooth peaks and dips, are left out.", "A reflectance is a flat surface's at normal incidence, and the colour is that of its mirror reflection in daylight. They and ε are means over polarisations. The film is free-standing and has that mean ε, and the sunlight is AM1.5G. The sphere is far smaller than the wavelength, and a value for a range is a mean over photon energy. The dip is the lowest clear local minimum from 390 to 750 nm, and its place is only rough.", "The lowest plasmon is taken as the first energy at which ε₁ rises through zero with an ε₂ under 2, or under 5 if that zero is sharp. The strongest peak of energy loss can lie far higher. Over 8 eV ε₁ often grazes zero, so the plasmon can be many eV wide, and another zero could have counted. Its energy hasn't been tested against measurement."], "structure": {"cell": {"a": 4.131, "c": 10.499}, "sites": [["Y", "2g", 0, 0.5, 0.2462], ["Cu", "1a", 0, 0, 0], ["Zn", "1c", 0.5, 0.5, 0.5], ["Zn", "1d", 0, 0, 0.5], ["Zn", "2g", 0, 0.5, 0.8691], ["Al", "1b", 0.5, 0.5, 0], ["Al", "2g", 0, 0.5, 0.6388]], "relaxed_in": "r²SCAN", "starting_structure": "a calculated one from the Alexandria database"}, "values": {"unscreened_plasma_energy_of_free_electrons_eV": 5.23, "least_unscreened_plasma_energy_over_polarisations_eV": 5.02, "polarisation_of_plasmon_and_onset": "none, as they are those of the mean ε", "lowest_plasmon_eV": 13.52, "interband_onset_eV": null, "reflectance_percent": {"450 nm": 49, "550 nm": 50, "633 nm": 51, "650 nm": 50}, "permittivity_at_633_nm": {"ε1": -0.1, "ε2": 16}, "dip_in_reflectance": {"wavelength_nm": 480, "reflectance_percent": 48}, "interband_ε2": {"0.5 eV": 68, "0.75 eV": 32, "1 eV": 20, "1.25 eV": 22, "1.5 eV": 16, "2 eV": 16, "3 eV": 16, "5 eV": 7.8}, "plasmonic_quality_−ε1/ε2_at_633_nm": 0.01, "colour_CIELAB": {"L*": 76, "a*": 0, "b*": 1, "C*": 1}, "sunlight_absorbed_by_an_opaque_piece_percent": 39, "daylight_through_a_10_nm_film_percent": 27, "width_of_hyperbolic_range_eV": 0.0, "absorption_of_a_small_sphere_in_water_um2_per_um3": {"400 to 700 nm": 15, "700 to 1350 nm": 6.8}, "mean_interband_ε2_from_800_to_2500_nm": 28}, "ground_state": {"method": "r²SCAN", "program": "dft", "energy_above_hull_meV_per_atom": 71, "magnetic_order": "none"}, "notes_on_the_results": {"notes": ["The free electrons' plasma energy is 5.23 eV (5.3 across c and 5.0 along c). The mean ε₁ first rises through zero at 2.04 eV, but with an ε₂ of 16 that is too damped to count as a plasmon. The lowest zero that is sharp, or has little loss, is the plasmon at 13.52 eV.", "The mean ε₂ of the transitions between bands is already over 1 at 0.3 eV, the lowest energy that is looked at, so no onset is given. A clear window, in which it stays under 1 just above the plasmon, is looked for only where the plasmon lies under 5 eV.", "At 633 nm, by axis, ε is −0.24 + 17i across c and 0.17 + 15i along c. Depending on the polarisation, it reflects 51% across c and 49% along c, a contrast of 2 points.", "The absorption of a small sphere of it in water has no strong, clear peak between 0.5 and 5 eV, but rises to 60 μm² per μm³ by 5 eV. The sphere's plasmon needs ε₁ near −3.5 and a small ε₂.", "From 2.03 eV to 2.43 eV, ε₁ is negative for one polarisation and positive for another, and that is the widest of several such stretches. But to count as hyperbolic it has to be larger in size than ε₂ in both, and no such range is 0.05 eV wide. Within that stretch it comes nearest at 2.12 eV, where ε is 1.2 + 16i across c and −0.58 + 16i along c."]}, "run_times": {"this_property": ["r²SCAN single point with independent-particle optics (10 atoms, 384 k-points, 192-point k-mesh for the optics, 114 bands, k·p interpolation between the k-points): 65 s on 4 vCPUs (AMD EPYC)."]}}